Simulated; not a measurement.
{"formula": "CsMnI3", "space_group": "P6_3/mmc", "property": "surface energy and band edges", "of": {"face": "(1 0 -1 0)", "termination": "CsI, with 2 I at 1.18 Å beneath it as cut"}, "method": {"name": "r²SCAN+U+rVV10 (U = 1.7 eV on Mn) on a slab, with HSE06 for the band edges that are marked so", "program": "dft", "known_error": "Magnets with a gap are untested, and on ten faces of other crystals ionisation energies were on average 0.8 eV too low in r²SCAN and 0.4 eV off in HSE06, and up to 1.7 and 1.1 too low. No slab in those tests had a U."}, "notes": ["The slab was started in the crystal's magnetic order, and no other was tried at the face.", "The moments are sizes, for each element's outermost atoms, however deep those lie. Each is within a sphere whose radius is about 0.4 of its atom's shortest bond, so a change in that bond at the face changes the value by that alone.", "The cut breaks 14.2 Cs–I (4.08 to 4.18 Å) bonds per nm², for the two new faces together.", "With a U, the d or f electrons at a face may have several states, and no other was sought.", "The slab is bare and stoichiometric. A learned potential (PET-OMat) chose its cut and starting positions, from which r²SCAN+U+rVV10 relaxed it, with its middle held. A reconstruction may have been missed.", "The remaining notes are on the crystal's structure and ground state.", "In our tests on five chlorides and bromides, the gap in r²SCAN with a U was up to 1.5 eV too narrow.", "With spin–orbit coupling a gap in r²SCAN+U+rVV10 is usually too narrow, so it needn't be nearer the real one than the gap without.", "r²SCAN+U+rVV10 can choose the wrong magnetic order, or give one to a crystal that really has none."], "caution": "The crystal's structure or ground state is in some doubt; see the notes after the results.", "structure": {"cell": {"a": 8.157, "c": 6.883}, "sites": [["Cs", "2c", "1/3", "2/3", 0.25], ["Mn", "2a", 0, 0, 0], ["I", "6h", 0.8341, 0.6682, 0.25]], "relaxed_in": "r²SCAN+U+rVV10 (U = 1.7 eV on Mn)", "starting_structure": "a measured one from the Crystallography Open Database", "slab": {"atoms": 40, "thickness_A": 28.3, "surface_cell": {"a": 6.88, "b": 8.16, "gamma": 90.0}}}, "values": {"surface_energy_J_per_m2": 0.16, "ionisation_energy_eV": 5.33, "electron_affinity_eV": 2.03, "ionisation_energy_hse06_eV": 5.65, "electron_affinity_hse06_eV": 1.78, "gap_at_face_eV": 3.3, "tensile_surface_stress_averaged_over_directions_N_per_m": 0.0, "outer_atoms_move_out_from_slab_middle_A": {"I": 0.02, "Cs": -0.39}, "moment_within_spheres_of_topmost_atoms_μB": {"Mn": 4.6}, "their_moment_within_spheres_in_the_crystal_μB": {"Mn": 4.6}}, "ground_state": {"method": "r²SCAN+U+rVV10", "program": "dft", "energy_above_hull_meV_per_atom": 0, "magnetic_order": "antiferromagnetic"}, "notes_on_the_results": {"notes": ["The values leave out spin–orbit coupling, which takes the crystal's gap from 3.30 to 3.12 eV, and can move both band edges.", "The remaining notes are on the crystal's structure and ground state.", "The ground state's band edges weren't searched for again with spin–orbit coupling, so its gap with that may be too wide."]}, "run_times": {"this_property": ["The learned potential PET-OMat, first guess at the structure, which DFT may not use (20 atoms): 12 s on 4 vCPUs (AMD EPYC).", "The learned potential PET-OMat, screening and relaxations of candidate slabs, 4 runs: from 1.8 min (at most 96 atoms, 1 face) to 7.2 min (at most 96 atoms, 9 faces) on 16 vCPUs (AMD EPYC), summing to 15 min.", "r²SCAN+U+rVV10 relaxation in a fixed cell, 7 runs (spin-polarised, cell with vacuum): from 32 s (20 atoms, 6 k-points, 4 steps) to 7.4 min (60 atoms, 6 k-points, 11 steps) on 16 vCPUs (AMD EPYC), summing to 20 min.", "r²SCAN+U+rVV10 relaxation in a fixed cell (100 atoms, 4 k-points, spin-polarised, cell with vacuum, 5 steps): 4.3 min on 32 vCPUs (AMD EPYC).", "r²SCAN+U+rVV10 single point, 17 runs (spin-polarised): from 11 s (20 atoms, 18 k-points) to 6.3 min (100 atoms, 4 k-points, cell with vacuum) on 16 vCPUs (AMD EPYC), summing to 29 min.", "r²SCAN+U+rVV10 single point (20 atoms, 4 k-points, spin-polarised, cell with vacuum): 67 s on 4 vCPUs (AMD EPYC).", "r²SCAN+U+rVV10 single point (100 atoms, 24 k-points, spin-polarised, cell with vacuum): 41 min on 32 vCPUs (Intel Xeon).", "r²SCAN+U+rVV10 single point with band energies, 5 runs (spin-polarised): from 10 s (20 atoms, 12 k-points, bands at 1 k-point) to 19 min (100 atoms, 4 k-points, bands at 14 k-points, cell with vacuum) on 16 vCPUs (AMD EPYC), summing to 34 min.", "r²SCAN+U+rVV10 single point with band energies (20 atoms, 8 k-points, bands at 1 k-point, spin-polarised): 19 s on 4 vCPUs (AMD EPYC).", "HSE06 single point with band energies (20 atoms, 8 k-points, bands at 3 k-points, spin-polarised): 60 s on 32 vCPUs (AMD EPYC).", "HSE06 single point, 4 runs (spin-polarised, cell with vacuum): from 62 s (20 atoms, 4 k-points) to 9.4 min (60 atoms, 2 k-points) on 16 vCPUs (AMD EPYC), summing to 16 min.", "Together these used 55 vCPU-hours.", "These runs were for 5 cuts of its faces together."]}}